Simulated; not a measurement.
{"step": "NH2NH* → NHNH* + H*", "face": "Ru(0001)", "about": "Part of a network of reactions for the thermal atomic layer deposition of Ru on itself. The slab was cut from the crystal at rev-vdW-DF2's lattice (a = 2.711, c = 4.276 Å), and is 6.4 Å thick, with its lowest 50% of atoms held. In rev-vdW-DF2's tests of this slab with Cl, CO and an adatom, a finer k-mesh than the energies' moved an energy of adsorption by up to 0.01 eV (0.5%), a wider cell (where the site was the same) by 0.01 eV (0.6%), and more held layers by 0.07 eV (3.3%), where the percentages are of those energies' mean size.", "method": "Plane-wave PAW DFT in our DFT code. rev-vdW-DF2 made the structures and vibrations, from starts that learned potentials proposed, and r²SCAN+rVV10, optB88-vdW and RPBE are single points on those structures. optB88-vdW is close kin to rev-vdW-DF2, so their agreement shows little, and RPBE has no dispersion, so it binds large fragments too weakly. A star marks what is adsorbed. Each fragment is alone in its cell on a clean face, where a film that grows is crowded and rough. Energies are electronic, with no zero-point energy unless they say so. The slab is Ru64, with its lowest 32 atoms held, in a cell of 1.02 nm² by 22.5 Å, with a dipole correction. Its k-mesh is 2×2 shifted for structures and 3×3 shifted for energies, which are extrapolated from a Gaussian smearing of 0.2 eV. Each energy had a search for lower electronic states. rev-vdW-DF2's also tested for a magnet, and the other methods have spin only where it found one. Wavenumbers are with the slab held still, so by the reduced mass the stretch of a bond to one of its atoms is too low, by up to about half where that atom is much the lighter. Reactants and products are each at their lowest found, and apart, from runs that aren't among those timed here. Atoms count as bonded within 1.22 times the sum of their covalent radii plus 0.1 Å, and hollows of different stacking aren't told apart.", "search": "The learned potential PET-MAD began 18 scans and 40 guesses with the bonds half made, and refined the lowest, which it also tried at 24 other places. Another learned potential climbed from 32 copies of the lowest tops. DFT tried 2 of the lowest paths, and a lower one may exist. Moves between sites and conformers are taken to be faster than the step. One calculator jumped between all these structures, which is the likely cause of any warning on its trajectory's energy.", "known_errors": ["Against 15 barriers of small molecules on Ru, Rh, Ir and NiAl, derived from measurements (three are those of functionals that match molecular beams, one of them RPBE), the mean absolute error was 0.41 eV (46% of the mean size) in rev-vdW-DF2, 0.50 (55%) in r²SCAN+rVV10, 0.35 (39%) in optB88-vdW and 0.16 (18%) in RPBE. On average rev-vdW-DF2 put the 7 from the gas 0.56 eV (77%) too low, the 5 splittings on the surface 0.29 eV (31%) too low and the 3 recombinations 0.28 eV (22%) too high. In rev-vdW-DF2, 29 differences between them of over 0.2 eV (0.87 on average) were 58% off, and 86% had the right sign. So rev-vdW-DF2 missed our pass mark (0.2 eV and 25%, with differences under 50% off and 85% right in sign). RPBE met it. Trends between faces are barely tested. No measured case had a halogen, a precursor or a large ligand, or was on Mo or a silicide.", "A random 162 steps were searched again on PET-MAD alone, about three times as hard and from another seed. In rev-vdW-DF2 its top was over 0.1 eV lower (about 14% of a typical barrier) in 24, and that much higher in 11. Only 10 of the lower ones were converged saddles that lead to the products, and those were at most 0.5 eV lower.", "As a test of the program alone, VASP made r²SCAN+rVV10 single points on the same structures for 1099 steps of smaller fragments without spin. Its barriers differed from our DFT code's by a mean 0.004 eV (0.6% of their mean size), and by at most 0.03."], "outcome": "The top is a saddle that was converged on DFT's forces, with a negative curvature along its mode. DFT relaxations from its two sides gave the structures before and after it. Those could stop at 0.05 eV/Å, so either may be a shelf and no true minimum.", "top_above_the_reactants_eV": {"rev-vdW-DF2": 1.23, "r²SCAN+rVV10": 1.34, "optB88-vdW": 1.27, "RPBE": 1.29, "range": "0.11 eV, 9% of their mean size (0.11 eV without RPBE)"}, "reaction_energy_eV": {"rev-vdW-DF2": -0.03, "r²SCAN+rVV10": -0.07, "optB88-vdW": 0.04, "RPBE": 0.05, "range": "0.12 eV, of values near zero (0.11 eV without RPBE)", "signs": "differ"}, "rates": {"about": "By transition-state theory, at kT/h over the highest in free energy of the top and the two sides, with no tunnelling, diffusion or count of equivalent paths. Where two fragments meet, a constant is per site, and is to be multiplied by both coverages. The adsorbate's atoms vibrate harmonically on a rigid slab, with imaginary modes and those under 50 cm⁻¹ raised to that, which understates the entropy of what is loosely bound.", "°C": [200, 300, 400], "forward": {"rev-vdW-DF2_zero_point_change_to_the_top_eV": -0.28, "rev-vdW-DF2_prefactor_over_the_top_at_300_°C_per_s": "1.9e+13", "log10_rate_constant_per_s": {"rev-vdW-DF2": [3.0, 4.9, 6.2], "r²SCAN+rVV10": [1.8, 3.9, 5.4], "optB88-vdW": [2.6, 4.6, 6.0], "RPBE": [2.4, 4.4, 5.8], "range": [1.2, 1.0, 0.8], "range_without_RPBE": [1.2, 1.0, 0.8]}}, "backward": {"rev-vdW-DF2_zero_point_change_to_the_top_eV": -0.09, "rev-vdW-DF2_prefactor_over_the_top_at_300_°C_per_s": "1.8e+13", "log10_rate_constant_per_s": {"rev-vdW-DF2": [0.7, 3.0, 4.6], "r²SCAN+rVV10": [-0.9, 1.6, 3.4], "optB88-vdW": [1.1, 3.3, 4.8], "RPBE": [0.9, 3.2, 4.7], "range": [2.0, 1.7, 1.4], "range_without_RPBE": [2.0, 1.7, 1.4]}}}, "in_rev-vdW-DF2": {"apart": {"NH2NH*": "N to 2 Ru; N to 1 Ru", "H*": "H to 3 Ru", "NHNH*": "N to 2 Ru (×2)"}, "along_the_path": {"before": {"eV_against_the_top_on_the_structures_mesh": -1.23, "parting_N3–H5_Å": 1.03, "bonded": "N to 2 Ru; N to 1 Ru"}, "top": {"eV_against_the_top_on_the_structures_mesh": 0.0, "parting_N3–H5_Å": 1.52, "bonded": "N to 2 Ru; N to 1 Ru; H to 1 Ru"}, "after": {"eV_against_the_top_on_the_structures_mesh": -1.14, "parting_N3–H5_Å": 2.85, "bonded": "N to 2 Ru (×2); H to 3 Ru"}}, "at_the_top": {"bonds_to_the_slab_Å": {"N1–Ru(s)": [2.11, 2.15], "N3–Ru(s)": [2.07], "H5–Ru(s)": [1.84]}, "own_bonds_Å": {"N1–H2": 1.03, "N1–N3": 1.4, "N3–H4": 1.03}, "bader_charge_e": -0.45, "bader_charges_e": {"N1": -0.67, "H2": 0.38, "N3": -0.62, "H4": 0.38, "H5": 0.08}, "work_function_eV": {"clean": 5.3, "with_it": 4.6}, "d_band_centre_of_the_bonded_atoms_when_clean_eV": -1.46, "largest_move_of_a_slab_atom_Å": 0.09, "wavenumbers_cm-1": "1306i 173 236 300 406 443 515 646 668 853 975 1165 1312 3285 3320", "structure_Å": "N1 0.00 0.00 1.68; H2 -0.02 -0.57 2.53; N3 -0.10 1.37 1.92; H4 0.37 1.70 2.78; H5 -1.50 1.80 1.52; Ru(s) -1.26 -0.32 0.01; Ru(s) 1.42 -0.30 0.08; Ru(s) 0.11 2.12 0.00; Ru(s) -2.60 2.05 0.06"}}, "run_times": ["a search for a fragment's poses with the learned potential PET-MAD (69 atoms): 149 s on 16 vCPUs (AMD EPYC).", "a search for a step's saddles with the learned potential PET-MAD (69 atoms): 727 s on 16 vCPUs (AMD EPYC).", "rev-vdW-DF2 search for a saddle and its ends in our DFT code, with the learned potential PET-MAD choosing the steps (69 atoms): 917 s on 16 vCPUs (AMD EPYC).", "rev-vdW-DF2 relaxation of a slab in our DFT code (64 atoms): 29 s on 16 vCPUs (AMD EPYC).", "rev-vdW-DF2 single point on a slab in our DFT code, with a search for lower electronic states, 3 runs (64 to 69 atoms): 16 to 488 s each on 16 vCPUs (AMD EPYC).", "r²SCAN+rVV10 single point on a slab in our DFT code, with a search for lower electronic states, 2 runs (64 to 69 atoms): 130 to 179 s each on 16 vCPUs (AMD EPYC).", "optB88-vdW single point on a slab in our DFT code, with a search for lower electronic states, 2 runs (64 to 69 atoms): 32 to 57 s each on 16 vCPUs (AMD EPYC).", "RPBE single point on a slab in our DFT code, with a search for lower electronic states, 2 runs (64 to 69 atoms): 24 to 54 s each on 16 vCPUs (AMD EPYC).", "searches for saddles and their ends with a learned potential, and not DFT (69 atoms): 32 s on one shared H100.", "rev-vdW-DF2 force constants of an adsorbate by finite differences in our DFT code (69 atoms): 330 s on 16 vCPUs (AMD EPYC)."]}